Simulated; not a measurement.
{"formula": "Ca3SnTe4", "space_group": "P4/mmm", "property": "Bader charges", "method": {"name": "r²SCAN+rVV10, with Bader's analysis of the density", "program": "our DFT code", "known_error": "In our tests on over 100 crystals, our DFT code's and VASP's mean charges of an element differed by 0.01 e in the median, and by about 0.3 e at most, in perchlorates, where our DFT code's match a calculation with all the electrons."}, "notes": ["Sites are numbered by element in the order of the structure's list, and are given only where an element's atoms differ by 0.05 e or more.", "A Bader charge is not an oxidation state: in a salt it's usually smaller, and in an alloy it also counts how the atoms share the space.", "Our own script averages the atoms' charges, and gives any maximum of the density on a bond between two like atoms of a non-metal or metalloid to those atoms.", "The values leave out spin–orbit coupling.", "The remaining notes are on the crystal's structure and ground state.", "Without spin–orbit coupling, a narrow gap in r²SCAN+rVV10 of a compound of Sb, Te, Hg or Tl can be too wide as well as too narrow.", "With spin–orbit coupling a gap in r²SCAN+rVV10 is usually too narrow, so it needn't be nearer the real one than the gap without."], "values": {"mean_charges_e": {"Ca": 1.47, "Sn": 0.73, "Te": -1.29}, "charges_of_unlike_sites_e": {"Te1": -1.48, "Te2": -0.95, "Te3": -1.36}, "mean_basin_volumes_Å3": {"Ca": 14.8, "Sn": 25.6, "Te": 46.6}}, "structure": {"cell": {"a": 4.486, "c": 12.738}, "sites": [["Ca", "1a", 0, 0, 0], ["Ca", "2h", 0.5, 0.5, 0.2498], ["Sn", "1b", 0, 0, 0.5], ["Te", "1c", 0.5, 0.5, 0], ["Te", "1d", 0.5, 0.5, 0.5], ["Te", "2g", 0, 0, 0.2499]], "relaxed_in": "r²SCAN+rVV10", "starting_structure": "a calculated one, made by putting other elements into a structure from the Materials Project or the Crystallography Open Database and relaxing it with the learned potential PET-OMat"}, "ground_state": {"method": "r²SCAN+rVV10", "program": "our DFT code", "energy_above_hull_meV_per_atom": 12, "magnetic_order": "none"}, "run_times": {"this_property": ["Our DFT code, r²SCAN+rVV10 single point with Bader charges (8 atoms, 144 k-points): 21 s on 4 vCPUs (AMD EPYC)."]}}